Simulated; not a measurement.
{"formula": "Ca(BH4)2", "space_group": "P4_2/m", "property": "effective masses", "method": {"name": "r²SCAN without spin–orbit coupling or phonons, as the bare bands' conductivity masses, averaged over each edge's carriers at 300 K", "program": "The DFT code and BoltzTraP2 26.3.1", "known_error": "In our tests against HSE06 with spin–orbit coupling, r²SCAN's mean masses were 8% off for the electrons of 12 semiconductors and 13% off for the holes of nine, which were mostly too light."}, "notes": ["A carrier's mass is the harmonic mean over directions.", "The distance to the next band is the least at one k-point, among the states within 0.1 eV of the edge.", "The remaining notes are on the crystal's structure and ground state.", "The gap in r²SCAN is typically 20 to 30% too narrow, by our tests."], "caution": "Some of these results are doubtful; see the notes after them.", "values": {"electron_mass_mₑ": 1.1, "electron_masses_by_direction_mₑ": {"in the ab plane": 1.0, "along c": 1.2}, "electron_density_of_states_mass_mₑ": 2.5, "effective_density_of_conduction_states_at_300_K_per_cm3": 9.8e+19, "conduction_bottom_at": "R", "distance_to_the_next_conduction_band_eV": 0.04, "hole_mass_mₑ": 1.2, "hole_masses_by_direction_mₑ": {"in the ab plane": 1.1, "along c": 1.5}, "hole_density_of_states_mass_mₑ": 1.1, "effective_density_of_valence_states_at_300_K_per_cm3": 3.1e+19, "valence_top_at": "M", "distance_to_the_next_valence_band_eV": 0.43}, "structure": {"cell": {"a": 6.686, "c": 4.373}, "sites": [["Ca", "2c", 0, 0.5, 0], ["B", "4j", 0.2794, 0.1844, 0], ["H", "4j", 0.0983, 0.1736, 0], ["H", "4j", 0.3336, 0.011, 0], ["H", "8k", 0.2731, 0.6596, 0.2742]], "relaxed_in": "r²SCAN", "starting_structure": "a calculated one from the Materials Project"}, "ground_state": {"method": "r²SCAN", "program": "dft", "energy_above_hull_meV_per_atom": 9, "magnetic_order": "none"}, "notes_on_the_results": {"notes": ["HSE06 puts the conduction bottom at Γ, so the electrons' masses may differ from these.", "The remaining notes are on the crystal's structure and ground state.", "The crystal lies 9 meV per atom above another structure of this formula, one from the Materials Project in space group Fddd."]}, "run_times": {"this_property": ["r²SCAN single point with band energies, 2 runs (22 atoms, 48 k-points): 7 s (bands at 40 k-points) and 10 s (bands at 44 k-points) on 4 vCPUs (AMD EPYC).", "r²SCAN single point with band energies, 4 runs (22 atoms, 48 k-points): from 7 s (bands at 273 k-points) to 9 s (bands at 320 k-points) on 16 vCPUs (AMD EPYC), summing to 32 s.", "BoltzTraP2, band interpolation and Boltzmann transport (22 atoms, 6 bands, 582 irreducible k-points): 19 s on 4 vCPUs (Intel Xeon).", "Together these used 11 vCPU-minutes."]}}